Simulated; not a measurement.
{"formula": "Ni13Ir3", "space_group": "Amm2", "property": "plasma frequency and Fermi velocity", "method": {"name": "r²SCAN", "program": "The DFT code and BoltzTraP2 26.3.1", "known_error": "In our tests on 28 metals, its plasma frequencies missed the measured ones by 13% in the median and were mostly too high, most of all in the magnets Fe and FeSn, at 1.7 and 2.6 times the measured."}, "notes": ["BoltzTraP2 interpolated the bands from 3429 irreducible k-points. The sums over the Fermi surface are at 300 K, without spin–orbit coupling. The plasma frequency is Drude's, unscreened. All electrons are taken to have one mean free path λ, which isn't calculated. Correlations that make electrons heavier are left out.", "These are the figures of the magnetic order that is given, and can change much with that order.", "The remaining notes are on the crystal's structure and ground state.", "The magnetic orders were compared without spin–orbit coupling, which is strong on Ir, and can change which is lowest.", "r²SCAN can give a metal moments that are too large, or that the real one lacks, and can choose the wrong order."], "structure": {"cell": {"a": 7.144, "b": 7.141, "c": 7.142}, "sites": [["Ni", "2a", 0, 0, 0], ["Ni", "2a", 0, 0, 0.4886], ["Ni", "2b", 0.5, 0, 0.4917], ["Ni", "4c", 0.2473, 0, 0.2485], ["Ni", "4d", 0, 0.2452, 0.2451], ["Ni", "4e", 0.5, 0.246, 0.2456], ["Ni", "8f", 0.2463, 0.2487, 0.495], ["Ir", "2b", 0.5, 0, 0.9997], ["Ir", "4c", 0.2456, 0, 0.7422]], "relaxed_in": "r²SCAN", "starting_structure": "a calculated one from the Alexandria database"}, "values": {"plasma_frequency_eV": 3.83, "rms_fermi_velocity_1e5_m_per_s": 2.36, "resistivity_times_mean_free_path_1e-16_ohm_m2": 9.55, "lowest_plasma_frequency_eV": 3.55, "highest_plasma_frequency_eV": 4.13, "resistivity_times_mean_free_path_along_best_axis_1e-16_ohm_m2": 8.51, "resistivity_times_mean_free_path_along_worst_axis_1e-16_ohm_m2": 10.8, "spin_polarisation_of_current_percent": 14}, "ground_state": {"method": "r²SCAN", "program": "dft", "energy_above_hull_meV_per_atom": 27, "magnetic_order": "ferromagnetic"}, "notes_on_the_results": {"notes": ["The plasma frequency is 4.13 eV along b, 3.78 along c and 3.55 along a, with a root mean square of 3.83.", "The resistivity times λ is 8.51 × 10⁻¹⁶ Ω m² along b, 9.60 along c and 10.8 along a, with a harmonic mean of 9.55.", "The mean plasma frequency is 2.89 eV for the majority spin and 2.51 eV for the minority spin, which add in squares. In these sums the two spins have 0.26 and 0.89 states per eV and atom, with root-mean-square velocities of 3.73 and 1.76 × 10⁵ m/s. With one relaxation time, the current's spin polarisation is 14%, in favour of the majority spin."]}, "run_times": {"this_property": ["r²SCAN single point with band energies, 31 runs (16 atoms, 500 k-points, spin-polarised): from 60 s (bands at 80 k-points) to 2.1 min (bands at 245 k-points) on 16 vCPUs (AMD EPYC), summing to 50 min.", "BoltzTraP2, band interpolation and Boltzmann transport, 4 runs (16 atoms, 31 bands): from 15 s (80 irreducible k-points) to 21 s (1,267 irreducible k-points) on 4 vCPUs (AMD EPYC), summing to 71 s.", "BoltzTraP2, band interpolation and Boltzmann transport (16 atoms, 31 bands, 3,429 irreducible k-points): 57 s on 32 vCPUs (Intel Xeon).", "Together these used 14 vCPU-hours."]}}